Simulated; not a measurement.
{"formula": "RbHoBr4", "space_group": "C2/c", "property": "relaxed structure and formation energy", "method": {"name": "r²SCAN+rVV10", "program": "our DFT code"}, "notes": ["A learned potential took the relaxation's first steps, and DFT finished it. No distortion of lower symmetry was looked for, except any that an order of spins or orbitals brings, so the crystal may be unstable against one.", "The hull is built from a list of measured and predicted phases of these elements, in the same method. Most of those were relaxed by a learned potential and then loosely by DFT, which in a few left the potential's cell as it was.", "A label such as Br1 counts that element's sites, in the structure's order.", "Our list of phases has no other structure of this formula, so none was compared.", "Ho is calculated as trivalent, with its 4f electrons held in the core, so their moment and levels are left out. Its PAW file is pslibrary's, regenerated with an added f projector that was set by agreement with VASP.", "Holding 4f in the core leaves false steps in formation energy from one lanthanide to the next. The energy above the hull mostly cancels these steps. A frozen 4f shell overstates the lanthanides' contraction. In our r²SCAN tests against measured cells, insulators' volumes were typically 2% too large with Pr or Nd and 1 to 2% too small with Dy to Tm, against 0.5% too large with Y, La or Lu.", "The gap in r²SCAN+rVV10 is usually too narrow, but the 4f levels that are left out, above all Pr's and Tb's, can really lie inside a wide gap, and make the real one narrower still."], "caution": "Some of these results are doubtful; see the notes after them.", "values": {"formation_energy_eV_per_atom": -2.065, "energy_above_hull_meV_per_atom": 56, "band_gap_eV": 4.53, "gap_is_direct": false, "least_direct_gap_eV": 4.59, "density_g_per_cm3": 3.61, "volume_Å3_per_atom": 43.73, "magnetic_order_without_4f_moments": "none", "dimensions_of_bonding": 3, "is_polar": false, "nearest_neighbours_Å": {"Ho–Br": 2.69, "Rb–Br": 3.35}, "neighbours": {"Rb": "6 Br (2 at 3.35, 2 at 3.37 and 2 at 3.69 Å)", "Ho": "6 Br (2 at 2.69, 2 at 2.81 and 2 at 2.84 Å) [HoBr₆ octahedron, angles 84 to 94°]", "Br1": "2 Ho at 2.81 and 2.84 Å (96° apart) and 1 Rb at 3.69 Å", "Br2": "1 Ho at 2.69 Å and 2 Rb at 3.35 and 3.37 Å"}, "lowest_mixture_of_other_formulas": [{"formula": "Rb2HoBr5", "space_group": "Pnma", "share_of_atoms": 0.667, "formation_energy_eV_per_atom": -2.116, "structure_is_by_analogy": true}, {"formula": "HoBr3", "space_group": "C2/m", "share_of_atoms": 0.333, "formation_energy_eV_per_atom": -2.129, "structure_is_by_analogy": true}], "energy_above_that_mixture_meV_per_atom": 56}, "structure": {"cell": {"a": 10.585, "b": 15.143, "c": 7.138, "beta": 113.47}, "sites": [["Rb", "4e", 0, 0.2725, 0.25], ["Ho", "4e", 0, 0.9271, 0.25], ["Br", "8f", 0.1557, 0.0648, 0.173], ["Br", "8f", 0.178, 0.1938, 0.721]], "relaxed_in": "r²SCAN+rVV10", "before_relaxation": {"source": "a calculated one from the Alexandria database", "space_group": "C2/c", "cell": {"a": 10.102, "b": 16.966, "c": 7.359, "beta": 106.07}, "sites": [["Rb", "4e", 0, 0.2413, 0.25], ["Ho", "4e", 0, 0.9347, 0.25], ["Br", "8f", 0.1556, 0.0572, 0.1344], ["Br", "8f", 0.1793, 0.176, 0.6937]]}}, "notes_on_the_results": {"notes": ["The crystal's relaxation moved far from the starting structure.", "Through its 6 Br, Ho shares edges with 2 Ho. That count leaves out Rb.", "The formation energy is relative to bcc Rb, hcp Ho (taken without spin, though weak 5d moments would lower that metal by about 20 meV per atom in r²SCAN with 4f frozen) and solid Br₂.", "No moments survive from a start with parallel spins.", "The band gap is indirect, from a point near k = (0.38, 0, −0.19) to a point near k = (0.75, 0.01, −0.56). The least direct gap lies at a point near k = (0.03, 1, −0.43). Here k is in the reciprocal axes of the conventional cell."], "on_the_method": {"known_error": "On compounds with a large volume per atom in our tests, it missed measured formation enthalpies by 0.06 eV per atom and volumes by 1.7% on average. Its competing phases and elements may have used any of our builds. Put on one zero, their energies agreed within 0.13 meV per atom in nine of ten, but about one magnetic run in fifty ended in another state."}}, "run_times": {"relaxation_and_ground_state": ["The learned potential PET-OMat, first guess at the structure, which DFT may not use (12 atoms): 11 s on 4 vCPUs (AMD EPYC).", "Our DFT code, r²SCAN+rVV10 single point (12 atoms, 24 k-points, spin-polarised): 7 s on 16 vCPUs (Intel Xeon).", "Our DFT code, r²SCAN+rVV10 relaxation, 3 runs (12 atoms): from 8 s (24 k-points, 2 steps) to 16 s (24 k-points, 9 steps) on 16 vCPUs (Intel Xeon), summing to 38 s.", "Our DFT code, r²SCAN+rVV10 single point with band energies, 3 runs (12 atoms, 24 k-points): from 8 s (bands at 35 k-points) to 11 s (bands at 49 k-points) on 16 vCPUs (Intel Xeon), summing to 28 s.", "Our DFT code, r²SCAN+rVV10 single point with band energies, 2 runs (12 atoms, 24 k-points, bands at 10 k-points): 12 to 13 s each on 4 vCPUs (Intel Xeon).", "Together these used 22 vCPU-minutes."]}}